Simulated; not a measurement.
{"formula": "CrMn2Ir5", "space_group": "Pbam", "property": "magnetic ground state among collinear orders", "method": {"name": "r²SCAN", "program": "dft", "known_error": "On metals of V to Ni other than oxides and halides in our tests, it told rightly whether a magnet has a net moment or is an antiferromagnet in 82 of 96, made strong magnets' net moments 14% too large on average, and gave moments to 13 of 22 that have no magnetic order. Its competing phases and elements may have used any of our builds. Put on one zero, their energies agreed within 0.13 meV per atom in nine of ten, but about one magnetic run in fifty ended in another state."}, "notes": ["The moments are spins alone, and a site's is that within a sphere whose radius is about 0.4 of its atom's shortest bond.", "A label such as Ir1 counts that element's sites, in the structure's order.", "The values with spin–orbit coupling rest on a further run, with no atom moved and the spins started along c. All the others leave it out.", "The polarisation is averaged over about 0.1 eV.", "Moments that are too large can reverse the polarisation's sign, as they do in iron.", "r²SCAN puts the magnetic metals Cr, Fe and Co too low in energy beside many of their compounds, so one that has been made can seem unstable, most of all where that element is among its competing phases.", "In our tests r²SCAN made most magnetic metals' net moments too large, a few by over half. A weak moment can be several times too large, and even a large one may not be real."], "caution": "Some of these results are doubtful; see the notes after them.", "values": {"magnetic_order": "ferrimagnetic", "kind_of_order_is_decided_in_this_method": true, "net_moment_μB_per_formula_unit": 2.24, "magnetisation_T": 0.24, "site_moments_μB": {"Cr": -2.77, "Mn": 3.23, "Ir1": -0.19, "Ir2": -0.26, "Ir3": -0.18}, "spin_polarisation_at_fermi_level_percent": 39, "with_spin_orbit": {"sizes_of_spin_moments_μB": {"Cr": 2.75, "Mn": 3.24, "Ir": 0.21}, "net_spin_moment_μB_per_formula_unit": 2.36}, "without_it_on_the_same_k_points": {"sizes_of_spin_moments_μB": {"Cr": 2.77, "Mn": 3.23, "Ir": 0.22}, "net_spin_moment_μB_per_formula_unit": 2.22}, "list_of_orders": [{"order": "the ground state's order (spins opposed in all of the Cr–Mn pairs at 2.72 Å, none of the Mn–Mn pairs at 3.76 Å and all of the Cr–Mn pairs at 4.62 Å)", "energy_meV_per_magnetic_atom": -291}, {"order": "spins opposed in all of the Cr–Mn pairs at 2.72 Å, 2/3 of the Mn–Mn pairs at 3.76 Å and half of the Cr–Mn pairs at 4.62 Å", "energy_meV_per_magnetic_atom": -216}, {"order": "spins opposed in all of the Cr–Mn pairs at 2.72 Å, 2/3 of the Mn–Mn pairs at 3.76 Å and 1/4 of the Cr–Mn pairs at 4.62 Å", "energy_meV_per_magnetic_atom": -163}, {"order": "parallel spins", "energy_meV_per_magnetic_atom": 0}]}, "structure": {"cell": {"a": 5.357, "b": 10.706, "c": 3.829}, "sites": [["Cr", "2a", 0, 0, 0], ["Mn", "4h", 0.2424, 0.3735, 0.5], ["Ir", "2c", 0, 0.5, 0], ["Ir", "4g", 0.0084, 0.7529, 0], ["Ir", "4h", 0.2416, 0.1243, 0.5]], "relaxed_in": "r²SCAN", "starting_structure": "a calculated one from the Alexandria database"}, "ground_state": {"method": "r²SCAN", "program": "dft", "energy_above_hull_meV_per_atom": 78}, "notes_on_the_results": {"notes": ["By their coarse meshes of k-points, the list's energies can be several meV off.", "Spins are opposed in all of the Cr–Mn pairs at 2.72 Å and in none of the Mn–Mn pairs at 3.76 Å.", "This is the lowest state found from 33 collinear starts. The list's distances and energies, per Cr or Mn atom, are from rougher runs with fewer k-points, on one structure close to the final one. With the two compared states relaxed and with the full k-points, this state lies 240 meV per Cr or Mn atom below parallel spins. The list leaves out further states, from −148 up."]}}